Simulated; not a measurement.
{"formula": "CaTiO3", "space_group": "R-3c", "property": "electric field gradients and quadrupole couplings", "method": {"name": "r²SCAN", "program": "dft", "known_error": "In our tests on 74 crystals, 83 quadrupole couplings of various elements lay typically 10% from the measured ones, and within 25% four times in five, though small ones can be far off."}, "notes": ["The gradients are for atoms at rest. Vzz is the tensor's principal value of largest size. A coupling is the size of eQVzz/h, for the isotope's tabulated quadrupole moment Q (Stone, IAEA, INDC(NDS)-0833, 2021).", "The remaining notes are on the crystal's structure and ground state.", "The gap in r²SCAN is typically 20 to 30% too narrow, by our tests."], "caution": "Some of these results are doubtful; see the notes after them.", "structure": {"cell": {"a": 5.427, "c": 13.179}, "sites": [["Ca", "6a", 0, 0, 0.25], ["Ti", "6b", 0, 0, 0], ["O", "18e", 0.431, 0, 0.25]], "relaxed_in": "r²SCAN", "starting_structure": "a calculated one from the Open Quantum Materials Database"}, "values": {"sites": {"Ca": {"Vzz_1e21_V_per_m2": 2.85, "asymmetry": 0.0, "isotope": "43Ca", "quadrupole_coupling_size_MHz": 2.81, "highest_NQR_line_MHz": 0.602}, "Ti": {"Vzz_1e21_V_per_m2": 0.9, "asymmetry": 0.0, "Vzz_axis": "along c", "isotope": "49Ti", "quadrupole_coupling_size_MHz": 5.4, "highest_NQR_line_MHz": 1.16}, "O": {"Vzz_1e21_V_per_m2": -1.48, "asymmetry": 0.92, "isotope": "17O", "quadrupole_coupling_size_MHz": 0.915, "highest_NQR_line_MHz": 0.245}}}, "measured": ["Measured on CaTiO3 (Pnma): field gradient asymmetry 0.75 (for Ca, by solid-state nuclear magnetic resonance, on a powder).", "Measured on CaTiO3 (Pnma): quadrupole coupling 2.09 MHz (for Ca, for ⁴³Ca, by solid-state nuclear magnetic resonance, on a powder)."], "ground_state": {"method": "r²SCAN", "program": "dft", "energy_above_hull_meV_per_atom": 14, "magnetic_order": "none"}, "notes_on_the_results": {"notes": ["Where the asymmetry is near 1, Vzz's sign and axis say little.", "The remaining notes are on the crystal's structure and ground state.", "The crystal lies 14 meV per atom above another structure of this formula, a measured one (COD 1567488) in space group Pnma."]}, "run_times": {"this_property": ["r²SCAN single point with electric field gradients (10 atoms, 7×7×7 k-mesh): 7 s on 4 vCPUs (AMD EPYC)."]}}